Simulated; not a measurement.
{"formula": "InNbS2", "space_group": "P6_3/mmc", "property": "electric field gradients and quadrupole couplings", "method": {"name": "r²SCAN", "program": "dft", "known_error": "In our tests on 74 crystals, 83 quadrupole couplings of various elements lay typically 10% from the measured ones, and within 25% four times in five, though small ones can be far off."}, "notes": ["The gradients are for atoms at rest. Vzz is the tensor's principal value of largest size. A coupling is the size of eQVzz/h, for the isotope's tabulated quadrupole moment Q (Stone, IAEA, INDC(NDS)-0833, 2021).", "Spin–orbit coupling is left out, which can move the gradients at and beside In. In our tests it moved some heavy elements' by next to nothing, and Bi's in Bi₂Se₃ by over half."], "caution": "Some of these results are doubtful; see the notes after them.", "values": {"sites": {"In": {"Vzz_1e21_V_per_m2": 8.23, "asymmetry": 0.0, "Vzz_axis": "along c", "isotope": "115In", "quadrupole_coupling_size_MHz": 154, "highest_NQR_line_MHz": 25.6}, "Nb": {"Vzz_1e21_V_per_m2": -3.51, "asymmetry": 0.0, "isotope": "93Nb", "quadrupole_coupling_size_MHz": 27.2, "highest_NQR_line_MHz": 4.53}, "S": {"Vzz_1e21_V_per_m2": -0.53, "asymmetry": 0.0, "isotope": "33S", "quadrupole_coupling_size_MHz": 0.883, "highest_NQR_line_MHz": 0.442}}}, "structure": {"cell": {"a": 3.361, "c": 16.646}, "sites": [["In", "2a", 0, 0, 0], ["Nb", "2b", 0, 0, 0.25], ["S", "4f", "1/3", "2/3", 0.1564]], "relaxed_in": "r²SCAN", "starting_structure": "a calculated one from the Open Quantum Materials Database"}, "ground_state": {"method": "r²SCAN", "program": "dft", "energy_above_hull_meV_per_atom": 43, "magnetic_order": "none"}, "notes_on_the_results": {"notes": ["By Löwdin's projections, In's p orbital along the axis of Vzz holds 0.33 electrons, and the two across it 0.48 each on average. These counts move charge from anions to cations, so they compare only between sites with like neighbours, and to about 0.03 electron. In our tests an imbalance of under 0.2 electron followed the gradient poorly.", "At Nb and S, a coarser mesh of k-points may change the gradient by up to a quarter, or by 0.04 × 10²¹ V/m² where it is small.", "The remaining notes are on the crystal's structure and ground state.", "The crystal lies 43 meV per atom above another structure of this formula, one from the Materials Project in space group P-6m2."]}, "run_times": {"this_property": ["r²SCAN single point with electric field gradients (8 atoms, 2,880 k-points): 9 s on 16 vCPUs (Intel Xeon).", "r²SCAN single point with electric field gradients (8 atoms, 1,444 k-points): 22 s on 4 vCPUs (Intel Xeon).", "r²SCAN single point (8 atoms, 675 k-points): 17 s on 4 vCPUs (Intel Xeon).", "Together these used 5.0 vCPU-minutes."]}}